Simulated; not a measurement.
{"formula": "Cu3Ga7", "space_group": "Im-3m", "property": "plasma frequency and Fermi velocity", "method": {"name": "r²SCAN", "program": "The DFT code and BoltzTraP2 26.3.1", "known_error": "In our tests on 28 metals, its plasma frequencies missed the measured ones by 13% in the median and were mostly too high, most of all in the magnets Fe and FeSn, at 1.7 and 2.6 times the measured."}, "notes": ["BoltzTraP2 interpolated the bands from 444 irreducible k-points. The sums over the Fermi surface are at 300 K, without spin–orbit coupling. The plasma frequency is Drude's, unscreened. All electrons are taken to have one mean free path λ, which isn't calculated. Correlations that make electrons heavier are left out."], "values": {"plasma_frequency_eV": 5.85, "rms_fermi_velocity_1e5_m_per_s": 8.45, "resistivity_times_mean_free_path_1e-16_ohm_m2": 12.8}, "structure": {"cell": {"a": 8.583}, "sites": [["Cu", "12e", 0.3458, 0, 0], ["Ga", "12d", 0.25, 0, 0.5], ["Ga", "16f", 0.1652, 0.1652, 0.1652]], "relaxed_in": "r²SCAN", "starting_structure": "a calculated one from the Alexandria database"}, "ground_state": {"method": "r²SCAN", "program": "dft", "energy_above_hull_meV_per_atom": 84, "magnetic_order": "none"}, "notes_on_the_results": {"notes": ["On their own k-mesh, these sums have 0.29 states per eV and atom at the Fermi level."]}, "run_times": {"this_property": ["r²SCAN single point with band energies, 9 runs (20 atoms, 6×6×6 k-mesh): from 12 s (bands at 20 k-points) to 91 s (bands at 444 k-points) on 16 vCPUs (Intel Xeon), summing to 7.0 min.", "BoltzTraP2, band interpolation and Boltzmann transport, 5 runs (20 atoms): from 7 s (10 bands, 20 irreducible k-points) to 19 s (13 bands, 444 irreducible k-points) on 4 vCPUs (Intel Xeon), summing to 57 s.", "Together these used 1.9 vCPU-hours."]}}